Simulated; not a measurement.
{"formula": "SrCaSi2P4", "space_group": "I-4", "property": "electronic permittivity and Born charges", "method": {"name": "HSE06 perturbation theory, with the ions held, on the structure from r²SCAN", "program": "dft", "known_error": "In our tests of HSE06 on 19 crystals without moments, the electronic permittivity was typically 2% from the measured one, and at worst 35% too low."}, "notes": ["The indices and the reflectance, at normal incidence, hold well below the gap and above the vibrations, and the polarisability is by Clausius and Mossotti's relation. A single permittivity is a mean over directions, and the single index and the reflectance follow from the mean electronic permittivity. The principal indices are listed lowest first, and the birefringence is their spread.", "Tensors have x along a and y in the plane of a and b, and a Born tensor is that of the atom at its site's listed position, with a row for each direction of the field. An element's sites are numbered in the structure's order.", "The structure's stability wasn't tested in HSE06.", "The remaining notes are on the crystal's structure and ground state.", "The gap in r²SCAN is typically 20 to 30% too narrow, by our tests."], "structure": {"cell": {"a": 6.72, "c": 7.911}, "sites": [["Sr", "2a", 0, 0, 0], ["Ca", "2c", 0, 0.5, 0.25], ["Si", "2b", 0, 0, 0.5], ["Si", "2d", 0, 0.5, 0.75], ["P", "8g", 0.1649, 0.2437, 0.6318]], "relaxed_in": "r²SCAN", "starting_structure": "a calculated one from the Open Quantum Materials Database"}, "values": {"electronic_permittivity": 8.24, "refractive_index": 2.87, "principal_refractive_indices": [2.759, 2.925, 2.925], "birefringence": 0.166, "reflectance_below_the_gap": 0.234, "electronic_polarisability_Å3_per_formula_unit": 30.2, "electronic_permittivity_tensor": [[8.56, 0, 0], [0, 8.56, 0], [0, 0, 7.61]], "born_charges_e": [{"site": "Sr", "mean": 2.36, "tensor": [[2.36, -0.02, 0], [0.02, 2.36, 0], [0, 0, 2.36]]}, {"site": "Ca", "mean": 2.58, "tensor": [[2.66, 0.09, 0], [-0.09, 2.66, 0], [0, 0, 2.41]]}, {"site": "Si1", "mean": 2.39, "tensor": [[2.68, -0.7, 0], [0.7, 2.68, 0], [0, 0, 1.8]]}, {"site": "Si2", "mean": 2.5, "tensor": [[2.97, 0.66, 0], [-0.66, 2.97, 0], [0, 0, 1.57]]}, {"site": "P", "mean": -2.46, "tensor": [[-2.57, 0.09, -0.01], [0.1, -2.77, 0.08], [0.01, -0.15, -2.04]]}]}, "ground_state": {"method": "r²SCAN", "program": "dft", "energy_above_hull_meV_per_atom": 32, "magnetic_order": "none"}, "run_times": {"this_property": ["HSE06 single point (8 atoms, 3×3×3 k-mesh): 8 s on 16 vCPUs (AMD EPYC).", "HSE06 DFPT permittivity and Born charges with their ground state (8 atoms, 3×3×3 k-mesh, further k-points of its own for the field's response): 52 s on 16 vCPUs (AMD EPYC).", "Together these used 16 vCPU-minutes."]}}